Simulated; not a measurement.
{"formula": "TiO2", "space_group": "P4_2/mnm", "property": "a dopant's or impurity's charge states, levels and formation energy", "of": {"defect": "interstitial As"}, "series": ["Guests between the atoms in TiO2 (P4_2/mnm)", "As between the atoms in different crystals"], "results": {"r²SCAN": {"method": {"name": "r²SCAN supercell at one k-point, searched from several starting structures in PBEsol, corrected for its size, and set against HSE06's band edges, with the energies of the states that are stable or nearly so from a larger supercell of 192 atoms", "program": "VASP 6.6.1 for the supercells and the alignment of the band edges, and our DFT code for the host's permittivities, gap in HSE06 and competing phases, with our own scripts for the search, the relaxations and the size correction", "known_error": "As it's run here, against 10 measured levels of interstitials (all in Si or Ge), this method was 0.08 eV off on average, or 7% of the gap (18% at worst), where guessing mid-gap is 27% off. Any that it didn't find in the gap (2) count as at its edge. That passed our mark. The tests of the method as it's run here weren't blind: the calculation, and our rules for which values count, were refined after results on those cases had been seen, though nothing was fitted to them. Formation energies were checked only for 8 interstitial 3d metals in Si, and were 0.43 eV (16%) from measured ones on average, and mostly too low.", "formation_energies": "They are VASP's, all lowered by 0.42 eV, which is our DFT code's difference from it on single points at a charge of +5, each with its own elements. That is because VASP's PAW files here are lighter. The codes' difference can change with the guest's valence and bonds, so at another charge most of that shift may not apply."}, "values": {"host_band_gap_in_HSE06_eV": 3.38, "stable_charges": [5, 3, 2], "further_charges_may_be_stable": true, "transition_levels": [{"charges": "+5/+3", "above_valence_band_eV": 2.38, "below_conduction_band_eV": 1.0}, {"charges": "+3/+2", "above_valence_band_eV": null, "below_conduction_band_eV": null}], "formation_energy_with_fermi_level_at_valence_band_top_eV": {"+5": -9.5, "+3": -4.74, "+2": null}, "formation_energy_with_fermi_level_in_mid_gap_eV": -1.06, "growth_for_these_energies": {"favours_the_defect": "most", "chemical_potentials_from_elements_at_0_K_eV": {"As": 0.0}, "in_equilibrium_with": ["elemental As"]}}, "bader_charges": {"method": "Bader's partition of r²SCAN's density in our DFT code, on VASP's structures and spins, in units of e. They are usually much smaller than formal charges.", "by_the_cell's_charge": {"+5": {"guest": 2.89, "nearest_neighbours": [{"element": "O", "count": 6, "mean_charge": -1.25, "in_the_perfect_crystal": -1.19}]}, "+3": {"guest": 1.99, "nearest_neighbours": [{"element": "O", "count": 3, "mean_charge": -1.22, "in_the_perfect_crystal": -1.19}]}}}, "second_code": {"method": "Our DFT code repeated the stable states in r²SCAN as single points on VASP's structures and spins, with its own PAW files and its own energies of the elements. It then searched each for a lower electronic state, with the spin free and the atoms held. The structures, the band edges, any change in a larger supercell and any hydrogen-like estimate are taken from the first calculation, so those aren't checked.", "formation_energy_from_the_elements_in_mid_gap": {"dft_eV": -1.06, "difference_as_percent": -67.1}, "search_by_charge": {"+5": "It found no state more than 0.05 eV lower.", "+3": "It found no state more than 0.05 eV lower."}}}, "HSE06": {"method": {"name": "HSE06 supercell at one k-point, with the atoms relaxed from where r²SCAN left them after a search in PBEsol, and corrected for its size, with r²SCAN's changes of energy in a larger supercell of 192 atoms", "program": "Our DFT code, after the semilocal runs in VASP 6.6.1, with our own scripts for the search, the relaxations and the size correction", "known_error": "As it's run here, against 9 measured levels of interstitials (all in Si or Ge), this method was 0.13 eV off on average, or 12% of the gap (28% at worst), where guessing mid-gap is 26% off. Any that it didn't find in the gap (2) count as at its edge. That missed our pass mark, since it lacked over a fifth of the levels. It gave no value for 1 more. The tests of the method as it's run here weren't blind: the calculation, and our rules for which values count, were refined after results on those cases had been seen, though nothing was fitted to them."}, "values": {"host_band_gap_eV": 3.42, "stable_charges": null, "transition_levels": [{"charges": "+5/+3", "above_valence_band_eV": null, "below_conduction_band_eV": null}, {"charges": "+3/+2", "above_valence_band_eV": null, "below_conduction_band_eV": null}, {"charges": "+2/+1", "above_valence_band_eV": null, "below_conduction_band_eV": null}, {"charges": "+1/0", "above_valence_band_eV": null, "below_conduction_band_eV": null}]}}, "DD-RSH-CAM": {"method": {"name": "DD-RSH-CAM supercell at one k-point, with the atoms relaxed from where r²SCAN left them after a search in PBEsol, and corrected for its size, with r²SCAN's changes of energy in a larger supercell of 192 atoms", "program": "Our DFT code, after the semilocal runs in VASP 6.6.1, with our own scripts for the search, the relaxations and the size correction", "known_error": "As it's run here, against 9 measured levels of interstitials (all in Si or Ge), this method was 0.23 eV off on average, or 20% of the gap (54% at worst), and mostly too high, where guessing mid-gap is 26% off. Any that it didn't find in the gap (2) count as at its edge. That missed our pass mark, since it lacked over a fifth of the levels. It gave no value for 1 more. The tests of the method as it's run here weren't blind: the calculation, and our rules for which values count, were refined after results on those cases had been seen, though nothing was fitted to them."}, "values": {"host_band_gap_eV": 4.12, "stable_charges": null, "transition_levels": [{"charges": "+5/+3", "above_valence_band_eV": null, "below_conduction_band_eV": null}, {"charges": "+3/0", "above_valence_band_eV": null, "below_conduction_band_eV": null}]}}}, "formation_energy_from_the_elements_in_mid_gap": {"about": "The guest comes from its element at 0 K, and any atom that it replaces returns to its own, so no compound limits their chemical potentials. The Fermi level is in the middle of HSE06's gap, and each method has its own lowest charge there. The elements have r²SCAN's structures and magnetic orders in each method, but for weak moments and moves worth under 0.05 eV, and any change that r²SCAN found in a larger supercell is added in each. Unless it's noted otherwise, the r²SCAN and rev-vdW-DF2 values are VASP's, shifted by our DFT code's difference from it on single points in r²SCAN. The HSE06 value comes from the same code and supercells as its levels, with no dispersion forces. The rev-vdW-DF2 value comes from single points in VASP on r²SCAN's structures and spins, at each charge within 0.5 eV of the lowest in r²SCAN. HSE06's and rev-vdW-DF2's formation energies haven't been checked against measurements. The shift of VASP's values is 0.42 eV downwards.", "r²SCAN": {"program": "VASP, shifted towards our DFT code", "charge": 5, "energy_eV": -1.06}, "HSE06": {"program": "our DFT code", "charge": 5, "energy_eV": -2.0, "by_charge_with_fermi_level_at_valence_band_top_eV": {"+5": -10.55}}, "rev-vdW-DF2": {"program": "VASP, shifted towards our DFT code", "charge": 5, "energy_eV": -0.59}, "agreement": {"on_the_sign": "they agree", "spread_eV": 1.41, "spread_as_percent_of_the_mean_size": 116}}, "explaining_quantities": {"about": "These are for the first supercell, and the charges that came out stable, except those whose energy is only an estimate. Each functional relaxes from the last one's structure, and stops once it's predicted to gain under 8 meV more (16 in r²SCAN, after its first step), so distances may be a few hundredths of an Å off its own minimum, or still the last one's. One k-point can split bonds that should be equal, by as much as 6% for a soft centre in a narrow gap, and so a splitting of that size doesn't show a real distortion. A guest's move off its site may be false too. Orbitals are Kohn–Sham ones at the supercell's one k-point, which misses the band edges, and count from that functional's own valence-band top with no correction for the cell's charge, so they aren't transition levels. The nearest atoms needn't all be bonded.", "host_band_edges_on_r²SCAN's_structure_with_the_mean_potentials_aligned": {"r²SCAN": {"valence_band_top_eV": 0.0, "conduction_band_bottom_eV": 2.19}, "HSE06": {"valence_band_top_eV": -0.63, "conduction_band_bottom_eV": 2.75}}, "r²SCAN": {"moments_and_shares": "within VASP's atomic spheres", "by_charge": {"+5": {"nearest_atoms_Å": {"O": [1.75, 1.75, 1.87, 1.87, 1.87, 1.88]}, "largest_move_of_a_host_atom_Å": 0.42, "the_cell's_moment_μB": 0, "highest_filled_orbital": {"eV": -0.26, "percent_on_the_guest": 0}, "lowest_empty_orbital": {"eV": 2.44, "percent_on_the_guest": 1}}, "+3": {"nearest_atoms_Å": {"O": [1.73, 1.75, 1.76], "Ti": [2.44]}, "largest_move_of_a_host_atom_Å": 1.87, "the_cell's_moment_μB": 0, "highest_filled_orbital": {"eV": 0.6, "percent_on_the_guest": 21}, "lowest_empty_orbital": {"eV": 2.48, "percent_on_the_guest": 0}}}}, "HSE06": {"moments_and_shares": "Hirshfeld's and Voronoi's, in our DFT code", "by_charge": {"+5": {"is_settled": false, "nearest_atoms_Å": {"O": [1.75, 1.75, 1.86, 1.87, 1.87, 1.87]}, "largest_move_of_a_host_atom_Å": 0.42, "the_cell's_moment_μB": 0, "highest_filled_orbital": {"eV": -0.26, "percent_on_the_guest": 0}, "lowest_empty_orbital": {"eV": 3.71, "percent_on_the_guest": 0}}, "+3": {"is_settled": false, "nearest_atoms_Å": {"O": [1.72, 1.75, 1.75], "Ti": [2.43]}, "largest_move_of_a_host_atom_Å": 1.83, "the_cell's_moment_μB": 0, "highest_filled_orbital": {"eV": 0.87, "percent_on_the_guest": 23}, "lowest_empty_orbital": {"eV": 3.71, "percent_on_the_guest": 0}}}}, "DD-RSH-CAM": {"moments_and_shares": "Hirshfeld's and Voronoi's, in our DFT code", "by_charge": {"+5": {"is_settled": false, "nearest_atoms_Å": {"O": [1.74, 1.74, 1.85, 1.85, 1.86, 1.86]}, "largest_move_of_a_host_atom_Å": 0.41, "the_cell's_moment_μB": 0, "highest_filled_orbital": {"eV": -0.27, "percent_on_the_guest": 0}, "lowest_empty_orbital": {"eV": 4.38, "percent_on_the_guest": 0}}, "+3": {"is_settled": false, "nearest_atoms_Å": {"O": [1.72, 1.74, 1.74], "Ti": [2.44]}, "largest_move_of_a_host_atom_Å": 1.82, "the_cell's_moment_μB": 0, "highest_filled_orbital": {"eV": 0.98, "percent_on_the_guest": 25}, "lowest_empty_orbital": {"eV": 4.39, "percent_on_the_guest": 0}}, "0": {"is_settled": false, "nearest_atoms_Å": {"O": [1.79, 1.83, 2.12], "Ti": [2.57]}, "largest_move_of_a_host_atom_Å": 1.62, "the_cell's_moment_μB": 1, "moment_on_the_guest_μB": 0.0, "highest_filled_orbital": {"eV": 2.31, "percent_on_the_guest": 24}, "lowest_empty_orbital": {"eV": 4.39, "percent_on_the_guest": 0}}}}}, "structure": {"host": {"relaxed_in": "r²SCAN", "relaxed_by": "our DFT code", "cell": {"a": 4.596, "c": 2.953}, "sites": [["Ti", "2a", 0, 0, 0], ["O", "4f", 0.3046, 0.3046, 0]], "starting_structure": "a measured one from the Crystallography Open Database"}, "defect_in_r²SCAN": {"supercell_vectors_Å": [[9.193, 0.0, -2.953], [0.0, 4.596, -8.859], [4.596, 9.193, 0.0]], "the_16_nearest_atoms_from_the_guest_by_charge_Å": {"+5": [["O", 0.96, 1.46, 0.0], ["O", -0.97, -1.45, 0.0], ["O", -1.17, 0.73, -1.26], ["O", 1.17, -0.72, -1.27], ["O", -1.17, 0.73, 1.27], ["O", 1.18, -0.73, 1.26], ["Ti", 2.71, 0.01, -0.02], ["Ti", -2.72, -0.01, 0.0], ["Ti", 0.03, -2.51, 1.54], ["Ti", -0.03, 2.51, -1.54], ["Ti", -0.01, 2.51, 1.56], ["Ti", 0.01, -2.5, -1.56], ["O", 0.94, -3.19, -0.01], ["O", -0.94, 3.19, 0.0], ["O", 0.9, 1.44, 2.93], ["O", -0.9, -1.46, 2.93]], "+3": [["O", -0.96, 1.44, -0.02], ["O", -0.5, -0.78, 1.49], ["O", -0.5, -0.78, -1.49], ["Ti", 2.44, 0.15, -0.01], ["O", 1.72, 0.93, 1.59], ["O", 1.71, 0.92, -1.61], ["O", 1.96, -1.63, -0.01], ["Ti", 0.63, 0.06, -2.98], ["O", -2.72, -1.4, 0.02], ["Ti", 0.66, 0.05, 2.99], ["O", -0.8, -3.1, -0.01], ["Ti", -1.87, -2.31, -1.44], ["Ti", -1.81, -2.36, 1.47], ["O", -0.81, 1.48, 2.92], ["Ti", -1.79, 2.42, 1.52], ["O", -0.8, 1.48, -2.93]]}}}, "notes": {"on all the methods": ["Charges from +5 to −3 were calculated, in a supercell of 78 atoms whose images lie 9.7 Å apart. There, at one mean-value k-point, away from Γ, VASP relaxed 75 defect structures with PBEsol, and then, with r²SCAN, the best at each charge that the defect held. A relaxation stops, often at its first step in the second functional, once it is predicted to gain under 4 meV more in the first or 8 meV in the second (16 after its first step), and that gain is counted. One that runs out of steps may have up to 50 meV left. The size correction (after Kumagai and Oba) uses a static permittivity of over 200. Of the structures in PBEsol, 36 began from random places, at charges of +5, +3 and +1, and nine of these came to no usable end. Where PBEsol left other forms near the best there, the lowest few were relaxed in r²SCAN too. Last, two in PBEsol began from the best structure of a nearby charge, which led to a lower state at a charge of +3. That stage, with its finds carried to nearby charges, lowered the first supercell's own state by 1.41 eV at +3. Since the first supercell's size can decide between close structures, one more of them, at a charge of +5, was relaxed in r²SCAN in a larger one too. For the charge +5 such a structure lies 0.22 eV (7% of HSE06's gap) below the earlier choice there, and 0.10 eV above it in the first supercell. It takes that one's place in both cells. A structure that was replaced didn't go on to the hybrids, in which it could be the lower.", "Only its likeliest places and some random ones were calculated, so a lower one may have been missed.", "A guest that takes a host atom's site, and leaves that atom between the others, can count as this defect too, but the search often misses such forms. The values aren't compared with those of the two as separate defects, which may cost less.", "Only the nearest neighbours are listed, so longer bonds may be left out.", "Every value leaves out spin–orbit coupling, which in r²SCAN hardly changes the host's gap.", "The host was relaxed with its symmetry kept. On a coarser k-mesh that both codes took, VASP's gap with the supercell's PAW files differs from our DFT code's in HSE06 by −0.077 eV (−2.3%), and in DD-RSH-CAM by −0.083 eV (−2.1%). The conduction-band bottom is set by our DFT code's gap, so depths below it from VASP's cells would change by as much against VASP's own.", "DD-RSH-CAM's share of exact exchange comes from the electronic permittivity in r²SCAN, and wasn't made self-consistent. Fitted to the screening in the random-phase approximation on r²SCAN's bands, its inverse range is 1.44 Å⁻¹.", "The search can still miss a lower structure. In 91 settled defects of a random sample, twelve further random starting structures at each charge that they held lowered the least energy at some Fermi level by over 0.1 eV in 11, in r²SCAN's first supercell. The median of those falls was 0.4 eV (17% of the gap), and the largest 1.9 eV. Counting unstable charges too, 27 of 424 states fell by over 0.1 eV. This record's values include no such further random structures.", "To scale any error here, 0.1 eV is 3% of this crystal's gap in HSE06. The tests and other runs of ours that the methods' notes cite mostly used earlier builds of the programs."], "on r²SCAN": ["Aligned by the mean electrostatic potential, HSE06's valence-band top lies 0.63 eV below r²SCAN's, and its conduction-band bottom 0.56 eV above r²SCAN's, whose gap is 2.19 eV with the supercell's settings. Unless it is said below, a deep level stays put while those edges move, so its depth changes by that edge's shift.", "With r²SCAN, VASP also relaxed the states that are stable or nearly so in a larger supercell, of 192 atoms whose images lie 13.0 Å apart, and corrected them likewise. That changed their energies by +0.22 eV at +5, +0.26 eV at +3, +0.02 eV at +1 and +0.02 eV at 0 with the electron trapped. The results include those changes, while the structures are the first cell's. Any other charge takes the change of the nearest one that was repeated without a trapped carrier, or of that one's earlier structure where the larger cell chose another. Counting from the valence-band top, and with the structures that the larger cell chose, the first cell alone gave (+5/+3) unsettled at 2.36 eV; (+3/+2) not settled; (+2/+1) not settled; (+1/0) not settled. A still larger cell might move the formation energy by up to as much again, either way.", "The level (+5/+3) is where those two charges cross, but the charge +4 may be stable between them, since its electron might trap itself in so polar a crystal, and no distortion that would trap it was calculated. The charge of +3 may not be stable at all, since the state at a charge of +4 may lie lower. The level (+3/+2) isn't settled: at a charge of +2, its electron might trap itself in so polar a crystal, and no distortion that would trap it was calculated. It isn't known whether the defect can turn negative.", "At a charge of +3, it has 3 O at 1.73 to 1.76 Å, and one Ti atom has moved 1.9 Å away from it. At a charge of +5, it has 6 O at 1.75 to 1.88 Å.", "At a charge of +1 it or the atoms near it can rearrange, but the best such structure that was found misses being stable by 0.12 eV where it comes nearest: it has 3 O at 1.80 to 2.03 Å, and one Ti atom has moved 1.7 Å away from it.", "At a charge of +5 the correction for the cell's size is 1.2 eV. It takes the charge as a point, and hasn't been tested here at so high a charge, so what rests on that state is less sure than usual.", "These further numbers aren't settled. With a calculated band mass of 0.9 free-electron masses, a hydrogen-like model would bind the electron at a charge of +4 by under 0.01 eV. With a calculated band mass of 0.9 free-electron masses, a hydrogen-like model would bind the electron at a charge of +2 by under 0.01 eV.", "Whether a charge more negative than +2 is stable isn't known, since that turns on an energy that this method can't give.", "These numbers aren't settled, and are only for information. With the Fermi level at the valence-band top, the formation energy came out at −1.37 eV or less at a charge of +2, 2.00 eV or less at +1 and 5.38 eV or less at 0. A bound isn't a run's energy, but that of the next charge with a weakly bound carrier added.", "With the Fermi level less than 1.90 eV above the valence-band top its energy is below zero, so it would form until it had pushed the Fermi level back.", "In such a compound of Ti, HSE06's gap may be too wide as well as too narrow, and the levels' depths err with it. The edges' error also passes into the formation energies of charged states, and of those with a shallow or localised carrier.", "The chemical potentials rest on energies at 0 K in r²SCAN, by our DFT code, of the elements, the host and any competing phases, each relaxed within its symmetry and searched for lower magnetic states in small cells. Those phases were picked from lists of known and predicted crystals by earlier calculations and learned potentials' estimates, so one may have been missed. Unmeasured cells that seem to be only the host with a little of the guest weren't counted.", "At a charge of +3 it has in effect taken one Ti's site in the first supercell, so the atom without a site is the host's."], "on HSE06": ["Our DFT code then relaxed the perfect cell and four of the defect's structures in HSE06, on the same lattice. The perfect cell's atoms moved by up to 0.02 Å, which gained 0.06 eV, and the defect's structures were given the same moves beforehand. The valence-band top and the gap of 3.42 eV are HSE06's by our DFT code for the crystal's own cell, whose atoms were relaxed likewise, but on a k-mesh and with its symmetry kept. That widened the gap by 0.04 eV.", "At each structure's end our DFT code searched for a lower electronic state, with the net spin free. The atoms were held in that search, so it can miss a state that is lower only once they have moved. For the states that count it found none more than 0.03 eV lower.", "With r²SCAN, VASP also relaxed the states that are stable or nearly so in a larger supercell, of 192 atoms whose images lie 13.0 Å apart, and corrected them likewise. That changed their energies by +0.22 eV at +5, +0.26 eV at +3, +0.02 eV at +1 and +0.02 eV at 0. HSE06 wasn't run in that cell, and its energies at those charges are given the same changes. Any other charge takes the change of the nearest one that was repeated without a trapped carrier, or of that one's earlier structure where the larger cell chose another. Where its own electron is spread and not trapped, that state takes the change of the one without it.", "As the Fermi level rises through the gap, the defect's charge seems to go from +5 to +3, then +2, then +1, then 0. (+5/+3) isn't settled: at a charge of +4, its electron might trap itself in so polar a crystal, and no distortion that would trap it was calculated. Whatever that state's energy, the charges +5 and +3 cross 2.67 eV above the valence-band top and 0.75 eV below the conduction-band bottom. The charge of +3 may not be stable at all, since the state at a charge of +4 may lie lower. (+3/+2) isn't settled: at a charge of +2, its electron might trap itself in so polar a crystal, and no distortion that would trap it was calculated. (+2/+1) isn't settled: at a charge of +2, its electron might trap itself in so polar a crystal, and no distortion that would trap it was calculated. (+1/0) isn't settled: at a charge of +1, a further electron may well be held like the one before it, but this method can't show by how much. It isn't known whether the defect can turn negative.", "Counting from the valence-band top, the study from r²SCAN's energies, in HSE06's gap of 3.38 eV on r²SCAN's structure, has (+5/+3) unsettled at 2.38 eV; (+3/+2) not settled; (+2/+1) not settled; (+1/0) not settled. Not all of that study's levels are settled.", "At a charge of +3, it has 3 O at 1.72 to 1.75 Å, and one Ti atom has moved 1.8 Å away from it. At a charge of +5, it has 6 O at 1.75 to 1.87 Å.", "At a charge of +1 it can rearrange, but the best such structure that was found misses being stable by 0.48 eV where it comes nearest: it has 3 O at 1.80 to 2.14 Å, and one Ti atom has moved 1.6 Å away from it.", "The defect's own relaxation in HSE06 gained 0.10 eV at +5, 0.10 eV at +3, 0.19 eV at +1 and 0.19 eV at 0.", "At a charge of +5 the correction for the cell's size is −0.4 eV. It takes the charge as a point, and hasn't been tested here at so high a charge, so what rests on that state is less sure than usual.", "These further numbers aren't settled. By HSE06's own states, at +5, +3, +1 and 0, the metastable (+1/0) lies 0.28 eV below the conduction-band bottom.", "In such a compound of Ti, HSE06's gap may be too wide as well as too narrow, and the levels' depths err with it.", "At a charge of +3 it has in effect taken one Ti's site in the first supercell, so the atom without a site is the host's."], "on DD-RSH-CAM": ["Our DFT code then relaxed the perfect cell and four of the defect's structures in DD-RSH-CAM, on the same lattice. The perfect cell's atoms moved by up to 0.02 Å, which gained 0.12 eV, and the defect's structures were given the same moves beforehand. The valence-band top and the gap of 4.12 eV are DD-RSH-CAM's by our DFT code for the crystal's own cell, whose atoms were relaxed likewise, but on a k-mesh and with its symmetry kept. That widened the gap by 0.07 eV. DD-RSH-CAM's share of exact exchange falls from 100% at short range to 14% at long range, which is the inverse of the crystal's electronic permittivity, and is half way between at 0.3 Å. Where a band edge is made of d levels whose shell isn't full, DD-RSH-CAM's gap can be far too wide: by 1 to 3 eV in the monoxides from MnO to NiO (Liu et al., 2020, J. Phys.: Condens. Matter 32, 015502). In our tests it is 0.7 eV too wide in TiO₂, whose shell is empty, and in LiCoO₂, whose cobalt has no moment, it is 6.5 eV where HSE06 gives 4.2.", "At each structure's end our DFT code searched for a lower electronic state, with the net spin free. The atoms were held in that search, so it can miss a state that is lower only once they have moved. For the states that count it found none more than 0.03 eV lower.", "With r²SCAN, VASP also relaxed the states that are stable or nearly so in a larger supercell, of 192 atoms whose images lie 13.0 Å apart, and corrected them likewise. That changed their energies by +0.22 eV at +5, +0.26 eV at +3, +0.02 eV at +1 and +0.02 eV at 0. DD-RSH-CAM wasn't run in that cell, and its energies at those charges are given the same changes. Any other charge takes the change of the nearest one that was repeated without a trapped carrier, or of that one's earlier structure where the larger cell chose another. Where its own electron is spread and not trapped, that state takes the change of the one without it.", "As the Fermi level rises through the gap, the defect's charge seems to go from +5 to +3, then 0. (+5/+3) isn't settled: at a charge of +4, its electron might trap itself in so polar a crystal, and no distortion that would trap it was calculated. Whatever that state's energy, the charges +5 and +3 cross 3.00 eV above the valence-band top and 1.11 eV below the conduction-band bottom. The charge of +3 may not be stable at all, since the state at a charge of +4 may lie lower. (+3/0) isn't settled: at a charge of +2, its electron might trap itself in so polar a crystal, and no distortion that would trap it was calculated. Whatever that state's energy, the charges +3 and +1 cross 4.08 eV above the valence-band top and 0.04 eV below the conduction-band bottom. The charge of 0 may not be stable at all, since the state at a charge of +2 may lie lower. No negative state was found to be stable in the gap.", "Counting from the valence-band top, the study from r²SCAN's energies, in HSE06's gap of 3.4 eV, has (+5/+3) unsettled at 2.38 eV; (+3/+2) not settled; (+2/+1) not settled; (+1/0) not settled. Not all of that study's levels are settled.", "At a charge of 0, with one unpaired electron and 80% of the atoms' spin on one Ti, it has 3 O at 1.79 to 2.12 Å, and one Ti atom has moved 1.6 Å away from it. At a charge of +3, it has 3 O at 1.73 Å, and one Ti atom has moved 1.8 Å away from it. At a charge of +5, it has 6 O at 1.74 to 1.86 Å.", "The defect's own relaxation in DD-RSH-CAM gained 0.17 eV at +5, 0.17 eV at +3, 0.26 eV at +1 and 0.40 eV at 0.", "The following capture's numbers are only for information, and aren't settled, since one of its two states isn't counted as stable. At a charge of 0 the defect can capture a hole from the valence-band top, which frees 3.38 eV. The atoms then move, by 1.6 amu^½ Å in mass-weighted distance, and give 0.96 eV to phonons, so the emission peaks at 2.42 eV. Of that relaxation, 0.29 eV is the correction for the cell's size, mostly for the ions' polarisation beyond it. The motion and its forces are only those within the cell. By the forces that set off that motion, the phonons' mean energy is 74 meV, and so the Huang–Rhys factor is 13. That makes the band 0.63 eV wide at half its height in the cold, and 0.66 eV at 300 K. The two states' parabolas cross 1.5 eV up, which is the classical barrier to capture without light. Any error in DD-RSH-CAM's gap passes into these energies. This capture is at the level (+1/0), 3.38 eV above the valence-band top and 0.74 eV below the conduction-band bottom. That isn't among the levels above, since the state at a charge of +1 misses being stable by 0.47 eV where it comes nearest. In that state, it has 3 O at 1.79 to 2.15 Å, and one Ti atom has moved 1.6 Å away from it.", "At a charge of +5 the correction for the cell's size is −0.3 eV. It takes the charge as a point, and hasn't been tested here at so high a charge, so what rests on that state is less sure than usual.", "These further numbers aren't settled. By DD-RSH-CAM's own states, at +5, +3, +1 and 0, (+3/0) lies 0.27 eV below the conduction-band bottom."]}, "run_times": ["HSE06 single point, with a search for lower states, in our DFT code (78 atoms): 280 s on 8 vCPUs (AMD EPYC).", "HSE06 relaxation, with a search for lower states, in our DFT code, 3 runs (78 to 79 atoms): 139 to 1,046 s each on 8 vCPUs (AMD EPYC, Intel Xeon).", "HSE06 band edges of the host in our DFT code (6 atoms): 11 s on 16 vCPUs (AMD EPYC).", "HSE06 relaxation of the host's own cell in our DFT code (6 atoms): 34 s on 8 vCPUs (Intel Xeon).", "HSE06 band edges of the host in our DFT code (6 atoms): 11 s on 8 vCPUs (AMD EPYC).", "HSE06 relaxation, with a search for lower states, in our DFT code, 2 runs (79 atoms): 23 to 31 s each on one H200.", "DD-RSH-CAM single point, with a search for lower states, in our DFT code (78 atoms): 417 s on 8 vCPUs (AMD EPYC).", "DD-RSH-CAM relaxation, with a search for lower states, in our DFT code, 3 runs (78 to 79 atoms): 310 to 1,353 s each on 8 vCPUs (AMD EPYC).", "DD-RSH-CAM band edges of the host in our DFT code (6 atoms): 13 s on 16 vCPUs (AMD EPYC).", "DD-RSH-CAM relaxation of the host's own cell in our DFT code (6 atoms): 21 s on 8 vCPUs (AMD EPYC).", "DD-RSH-CAM band edges of the host in our DFT code (6 atoms): 43 s on 8 vCPUs (Intel Xeon).", "DD-RSH-CAM relaxation, with a search for lower states, in our DFT code, 2 runs (79 atoms): 35 to 54 s each on one H200.", "DD-RSH-CAM single point, with a search for lower states, in our DFT code (79 atoms): 15 s on one H200.", "HSE06 single point of a reference in our DFT code (2 atoms): 57 s on 8 vCPUs (AMD EPYC).", "r²SCAN single point, with a search for lower states, in our DFT code, 3 runs (78 to 79 atoms): 40 to 81 s each on 8 vCPUs (AMD EPYC, Intel Xeon).", "r²SCAN single point of a reference in our DFT code (2 atoms): 6 s on 8 vCPUs (AMD EPYC)."]}